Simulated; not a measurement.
{"formula": "BaCr(PO4)2", "space_group": "C2/m", "property": "magnetic ordering temperature, exchange couplings and magnons", "method": {"name": "r²SCAN+U (U = 1 eV on Cr) fit to collinear orders' energies, with a classical Monte Carlo", "program": "The DFT code and UppASD 6.0.2", "known_error": "On oxides and fluorides with a U it was mostly too low, and came within a quarter of the measured ordering temperature for 7 of 9 in our first test but only 1 of 11 in a second, where it gave 0.1 to 2 times the measured one, and it was far too high for a ferromagnetic iodide."}, "notes": ["These values belong to the calculated collinear order, which may well not be the real one, and another order would have others.", "The couplings are from the energies of collinear orders, with the relaxed crystal held. 10 runs were made, in cells of up to 24 atoms. The k-meshes have 60 to 72 points.", "The model leaves out anisotropy, which can hold a collinear order against a small gain.", "The Curie–Weiss temperature is much rougher than an ordering temperature, and can have the wrong sign where couplings compete.", "A coupling's neighbours are the number of such pairs that an atom of its first site has, on average.", "With the same couplings, quantum spins S would have mean-field and Curie–Weiss temperatures (S + 1)/S times as large as these classical ones.", "With a U the couplings and magnons may still be too strong. Classical spins order too low, which can hide that in the temperature.", "The remaining notes are on the crystal's structure and ground state.", "r²SCAN+U can choose the wrong magnetic order, or give one to a crystal that really has none."], "caution": "Some of these results are doubtful; see the notes after them.", "structure": {"cell": {"a": 7.968, "b": 5.172, "c": 7.744, "beta": 95.67}, "sites": [["Ba", "2a", 0, 0, 0], ["Cr", "2c", 0, 0, 0.5], ["P", "4i", 0.373, 0, 0.7012], ["O", "4i", 0.2302, 0, 0.5504], ["O", "4i", 0.3167, 0, 0.8822], ["O", "8j", 0.0194, 0.2556, 0.3201]], "relaxed_in": "r²SCAN+U (U = 1 eV on Cr)", "starting_structure": "a calculated one, made by putting other elements into a structure from the Materials Project or the Crystallography Open Database and relaxing it with the learned potential PET-OMat"}, "values": {"curie_temperature_K": null, "mean_field_temperature_K": null, "curie_weiss_temperature_K": 37, "model_keeps_the_order": false, "magnon_bandwidth_meV": null, "mean_spins_with_what_they_induce_μB": {"Cr": 2.0}, "chief_couplings": [{"pair": "Cr–Cr", "distance_Å": 4.75, "neighbours": 4, "J_meV": 3.68}, {"pair": "Cr–Cr", "distance_Å": 5.17, "neighbours": 2, "J_meV": -2.51}, {"pair": "Cr–Cr", "distance_Å": 7.74, "neighbours": 2, "J_meV": 0.04}, {"pair": "Cr–Cr", "distance_Å": 8.74, "neighbours": 4, "J_meV": 0.0}, {"pair": "Cr–Cr", "distance_Å": 9.31, "neighbours": 4, "J_meV": -0.03}]}, "ground_state": {"method": "r²SCAN+U", "program": "dft", "energy_above_hull_meV_per_atom": 7, "magnetic_order": "ferromagnetic", "kind_of_order_is_decided_in_this_method": false}, "notes_on_the_results": {"notes": ["They are fitted to E = −Σ J e·e over pairs of unit vectors, so a positive J favours parallel spins. There are 5 couplings, out to 9.3 Å, which take in those of longer bonds. The fit has no separate term for 2 bonds within that reach. They have as many terms as there are energies, so nothing tests the fit.", "All of one atom's couplings add up to: Cr +9.61 meV.", "Cooled in UppASD, the model ends in a spiral or canted state, 0.42 meV per spin below this order. That gain is 8.0% of the cooled state's energy. In that state the Cr–Cr pairs at 4.75 Å that are parallel in this order have a mean cosine of +0.74, and the Cr–Cr pairs at 5.17 Å that are parallel in this order have a mean cosine of +0.09.", "In a classical Monte Carlo (UppASD) the cooled state orders at 12 K, against 40 K in mean field. Since that state isn't the collinear order that was calculated, neither of its temperatures is given as a value. In one direction its order has next to no stiffness, since its layers or chains are hardly coupled or since couplings cancel, and a lone layer or chain of such spins never quite orders. So the Monte Carlo's figure is only an estimate: the temperature at which the order spreads across the finite sample that was simulated, or across one of its layers. Whether and where the real crystal orders would depend on its anisotropy and on quantum fluctuations, which are left out.", "The remaining notes are on the crystal's structure and ground state.", "The magnetic order is undecided, since the lowest states are too close to rank with confidence.", "In our tests on oxides of tetravalent or pentavalent Cr, so narrow a gap in r²SCAN with a U was typically a quarter of HSE06's. So it may be several times too narrow, though the only one that we could set against measurement was too wide."]}, "run_times": {"this_property": ["r²SCAN+U single point, 10 runs (24 atoms, spin-polarised): from 12 s (64 k-points) to 29 s (72 k-points) on 16 vCPUs (AMD EPYC), summing to 2.9 min.", "UppASD, classical Heisenberg Monte Carlo temperature scan with the model's ground state (1 spin and 8 couplings per cell, supercells of some thousands of spins): 37 s on 16 vCPUs (AMD EPYC).", "Together these used 55 vCPU-minutes."]}}